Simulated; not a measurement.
{"formula": "Ca2IrGa3", "space_group": "P6_3/mmc", "property": "Mössbauer parameters", "of": {"nucleus": "193Ir"}, "method": {"name": "r²SCAN", "program": "dft", "known_error": "These runs use's own PAW data, which differ from the ground state's."}, "notes": ["Spin–orbit coupling is left out, which can move the gradients at and beside Ir. In our tests it moved some heavy elements' by next to nothing, and Bi's in Bi₂Se₃ by over half."], "values": {"sites": {"Ir": {"isomer_shift_mm_per_s": 0.05, "quadrupole_splitting_mm_per_s": -1.03, "Vzz_1e21_V_per_m2": -6.71, "asymmetry": 0, "Vzz_axis": "along c"}}}, "structure": {"cell": {"a": 5.497, "c": 8.643}, "sites": [["Ca", "4f", "1/3", "2/3", 0.0528], ["Ir", "2a", 0, 0, 0], ["Ga", "6h", 0.838, 0.676, 0.25]], "relaxed_in": "r²SCAN", "starting_structure": "a calculated one from the Alexandria database"}, "ground_state": {"method": "r²SCAN", "program": "dft", "energy_above_hull_meV_per_atom": 0, "magnetic_order": "none"}, "notes_on_the_results": {"notes": ["The parameters are for atoms at rest. Velocities are for the γ ray of 73 keV. The splitting has the sign of eQVzz, for the ground level's tabulated quadrupole moment Q of +751 mb (Stone, IAEA, INDC(NDS)-0833, 2021).", "At Ir, a coarser mesh of k-points changes the quadrupole splitting by 0.05 mm/s.", "By Löwdin's projections in the DFT code, Ir's d orbitals hold 8.08 electrons, and dxy + dx²−y² − (dxz + dyz)/2 − dz² is +0.16, with z along the axis of Vzz. These counts move charge from anions to cations, so they compare only between sites with like neighbours, and to about 0.03 electron. A positive imbalance makes Vzz more positive, but uneven p orbitals, which aren't counted, often outweigh it.", "The isomer shift is against Ir metal, from the density at the nucleus by a straight line that is fitted to the measured shifts of 7 sites. So few sites make the known error itself unsure, and five of them are complex ions, which we calculated in salts of our own choice."]}, "run_times": {"this_property": ["r²SCAN single point with electric field gradients (12 atoms, 1,152 k-points): 59 s on 4 vCPUs (Intel Xeon).", "r²SCAN single point with electric field gradients on a coarser k-mesh as a check (12 atoms, 486 k-points): 19 s on 4 vCPUs (Intel Xeon).", "r²SCAN single point (12 atoms, 486 k-points): 26 s on 4 vCPUs (AMD EPYC).", "Together these used 6.9 vCPU-minutes."]}}